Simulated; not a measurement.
{"formula": "InP", "space_group": "F-43m", "property": "the elastic constants, and the bulk, shear and Young's moduli", "method": {"name": "small strains, starting from the crystal as relaxed in PBE", "program": "our DFT code", "run_in": "PBE", "as_run": ["Our DFT code strained the relaxed crystal, in PBE."], "in_general": "The cell is strained slightly along each independent direction, its atoms are relaxed, and the elastic constants are read from the stresses, in the ground state's own method and magnetic order. The moduli are Hill's means for a dense polycrystal at 0 K. They say how a perfect crystal gives at first, and nothing of when it yields or breaks. Our DFT code, VASP or ABINIT gives the forces and stresses, and our own scripts fit the constants to them. Outside our DFT code they also relax the atoms, and they correct VASP's stress for its cutoff."}, "notes": ["Our DFT code strained the relaxed crystal, in PBE."], "values": {"bulk_modulus_in_GPa": 59, "shear_modulus_in_GPa": 31, "Young's_modulus_in_GPa": 80}, "structure": {"cell": {"a": 5.959}, "sites": [["In", "4a", 0, 0, 0], ["P", "4c", 0.25, 0.25, 0.25]], "relaxed_in": "PBE", "starting_structure": "a measured one from the Crystallography Open Database"}, "notes_on_the_results": {"notes": ["Elastic constants in GPa (atoms relaxed under strains of about 1%): C₁₁ = 86.8, C₁₂ = 45.8, C₄₄ = 41.4.", "A polycrystal, by Hill's mean: bulk modulus 59.5 GPa, shear modulus 31.2 GPa, Young's modulus 79.7 GPa, Poisson's ratio 0.28."]}, "run_times": {"this_calculation": ["Our DFT code, PBE relaxation in a fixed cell for the elastic constants, 2 runs (2 atoms, 19×19×19 k-mesh, 3 steps): 12 to 13 s each on 16 vCPUs (Intel Xeon)."]}}